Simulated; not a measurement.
{"formula": "BaTiTeO6", "space_group": "P312", "property": "refractive index and optical absorption", "method": {"name": "r²SCAN by independent particles, moved to HSE06's gap, without excitons, local fields, phonons or spin–orbit coupling", "program": "dft", "known_error": "In our tests on 54 crystals with direct gaps over 1.2 eV, it missed the refractive index measured below the gap by 3% on average, while Abbe numbers were about a quarter too high, and absorption near the edge was often only half the measured."}, "notes": ["If p, d or f levels of Te form a band edge, spin–orbit coupling mixes them, which can brighten a weak or forbidden transition, though not one that parity forbids, and can shrink the spread between polarisations.", "The onsets share the error of HSE06's gap. In our tests on 35 oxides of early transition metals to which it gave over 4 eV, HSE06's gap was always wider than the measured one, mostly an edge of absorption, by 1.0 eV on average.", "The remaining notes are on the crystal's structure and ground state.", "The gap in r²SCAN is typically 20 to 30% too narrow, by our tests."], "values": {"refractive_index_at_long_wavelengths": 1.9, "electronic_permittivity": 3.6, "refractive_index_at_589_nm": 1.94, "refractive_index_at_589_nm_by_polarisation": {"across c": 1.97, "along c": 1.88}, "birefringence_at_long_wavelengths": 0.08, "birefringence_at_589_nm": 0.091, "abbe_number": 31, "onset_of_direct_absorption_at_1_per_μm_eV": 4.83, "onset_above_band_gap_eV": 0.67, "onset_of_direct_absorption_at_10_per_μm_eV": 5.18, "direct_absorption_at_589_nm_per_μm": 0, "efficiency_of_an_ideal_solar_cell_0.5_μm_thick_by_direct_absorption_percent": 0.0}, "structure": {"cell": {"a": 5.233, "c": 5.748}, "sites": [["Ba", "1a", 0, 0, 0], ["Ti", "1d", "1/3", "2/3", 0.5], ["Te", "1f", "2/3", "1/3", 0.5], ["O", "6l", 0.3937, 0.0057, 0.6904]], "relaxed_in": "r²SCAN", "starting_structure": "a calculated one, made by putting other elements into a structure from the Materials Project or the Crystallography Open Database and relaxing it with the learned potential PET-OMat"}, "ground_state": {"method": "r²SCAN", "program": "dft", "energy_above_hull_meV_per_atom": 0, "magnetic_order": "none"}, "notes_on_the_results": {"notes": ["Every transition is moved up by 1.20 eV, which makes the least direct gap 4.16 eV, as in HSE06. That is also its band gap.", "The transition across r²SCAN's least direct gap, at Γ, is weak: its Kane energy 2|p|²/m is 0.05 eV, as a mean over polarisations (0.00 across c and 0.15 along c). The first transition at that point whose mean Kane energy is 1 eV or more lies 1.09 eV higher.", "Direct absorption that is under 1 per μm, but can still matter in a thick piece, begins at the least direct gap of 4.16 eV.", "Some polarisation reaches 1 per μm at 4.81 eV, and at 4.89 eV all of them do, a spread of 0.08 eV. By axis, it is first reached at 4.81 eV across c and 4.89 eV along c.", "Up to 11 eV, the mean ε₂, smoothed, has peaks of 3.8 at 5.8 eV, 5.6 at 8.2 eV and 4.2 at 9.5 eV."]}, "run_times": {"this_property": ["HSE06 single point with band energies (9 atoms, 81 k-points, bands at 4 k-points): 15 s on 16 vCPUs (AMD EPYC).", "r²SCAN single point with independent-particle optics, 2 runs (9 atoms, 150 k-points): 12 s (1 k-point for the optics, 26 empty bands) and 4.0 min (40 empty bands) on 4 vCPUs (AMD EPYC).", "Together these used 21 vCPU-minutes."]}}